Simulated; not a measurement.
{"formula": "CePt3", "space_group": "Pm-3m", "property": "Bader charges", "method": {"name": "r²SCAN, with Bader's analysis of the density", "program": "our DFT code", "known_error": "In our tests on over 100 crystals, our DFT code's and VASP's mean charges of an element differed by 0.01 e in the median, and by about 0.3 e at most, in perchlorates, where our DFT code's match a calculation with all the electrons."}, "notes": ["A Bader charge is not an oxidation state: in a salt it's usually smaller, and in an alloy it also counts how the atoms share the space.", "Our own script averages the atoms' charges, and gives any maximum of the density on a bond between two like atoms of a non-metal or metalloid to those atoms.", "Electrons between the atoms, as in an electride, count as an atom's unless the density has a maximum there.", "The values leave out spin–orbit coupling.", "The remaining notes are on the crystal's structure and ground state.", "r²SCAN leaves the 4f electron of trivalent Ce at the Fermi level, which can make an insulator a metal. A partly filled 4f shell has several states in r²SCAN, and a calculation can end in one that is up to 0.1 eV per atom above the lowest."], "caution": "The crystal's structure or ground state is in some doubt; see the notes after the results.", "values": {"mean_charges_e": {"Ce": 1.64, "Pt": -0.55}, "mean_basin_volumes_Å3": {"Ce": 15.7, "Pt": 18.5}}, "structure": {"cell": {"a": 4.146}, "sites": [["Ce", "1a", 0, 0, 0], ["Pt", "3c", 0, 0.5, 0.5]], "relaxed_in": "r²SCAN", "starting_structure": "a calculated one from the Materials Project"}, "ground_state": {"method": "r²SCAN", "program": "our DFT code", "energy_above_hull_meV_per_atom": 0, "magnetic_order": "none"}, "notes_on_the_results": {"notes": ["The remaining notes are on the crystal's structure and ground state.", "Learned potentials relaxed some other structures of this formula and put them higher, and DFT didn't calculate them, so one may still be lower.", "Spin–orbit coupling takes the ground state's density of states at the Fermi level from 0.51 to 0.30 per eV per atom. So large a change may come from a sharp peak, and is then unreliable."]}, "run_times": {"this_property": ["Our DFT code, r²SCAN single point with Bader charges (4 atoms, 3,456 k-points): 27 s on 4 vCPUs (Intel Xeon)."]}}